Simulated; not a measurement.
{"formula": "Ni8BP2", "space_group": "C2/m", "property": "orbital make-up of the electronic states", "method": {"name": "r²SCAN, with Löwdin's projections of the states", "program": "our DFT code", "known_error": "In our tests on 61 crystals, our DFT code and VASP agreed within 0.05 eV on a centre and 1 point on a share nine times in ten, but another choice of orbitals often changes a share by 10 to 60% of itself, and typically moves a centre by 0.1 eV, or by 0.3 for an early metal's d and 0.7 for a metal's p."}, "notes": ["Our DFT code projects the states on free atoms' orbitals, made orthogonal by Löwdin's method, and our own script averages over energy, so counts and shares are approximate.", "A shell's centre is the mean energy of the middle 80% of its filled states, over all its element's atoms, and its marks are the means around their 10% and 90% points. Its count includes its share of the bonds, so a formally empty shell has one too.", "Energies are from the Fermi level, and states are counted down to −12 eV, or −17 for B 2p and P 3p. A shell may have gaps between its marks, so its centre is a mean and needn't be a level. Weight in a distant band can pull a mark far out, and the centre too.", "Densities of states are of both spins, and are converged to about 5%, except beside narrow peaks and in dips. Those at the Fermi level are averaged over about 0.1 eV, so beside a steep edge they take in its tail.", "The rest of the states lies in shells that aren't named, such as most elements' outer s, or in no orbital, as between the atoms. Most metals' empty p shells aren't projected on, so their neighbours' counts and shares take in part of that weight."], "values": {"filled_shells": {"Ni 3d": {"electrons_per_atom": 8.9, "centre_eV": -2.21, "lower_mark_eV": -4.5, "upper_mark_eV": -0.7}, "B 2p": {"electrons_per_atom": 2.9, "centre_eV": -4.44, "lower_mark_eV": -6.7, "upper_mark_eV": -1.6}, "P 3p": {"electrons_per_atom": 3.8, "centre_eV": -6.19, "lower_mark_eV": -8.0, "upper_mark_eV": -2.8}}, "states_at_the_fermi_level_per_eV_per_atom": 0.43, "mean_states_per_eV_per_atom_in_ranges_from_the_fermi_level": {"−1.5 to 0 eV": 1.47, "−0.3 to 0 eV": 0.54, "0 to 0.3 eV": 0.35, "0 to 1.5 eV": 0.37}, "shares_at_the_fermi_level_percent": {"Ni 3d": 77, "P 3p": 9, "B 2p": 4, "the rest": 10}, "states_at_the_fermi_level_per_eV_per_atom_of_its_element": {"Ni 3d": 0.46, "B 2p": 0.17, "P 3p": 0.22}}, "structure": {"cell": {"a": 12.804, "b": 3.629, "c": 5.053, "beta": 108.95}, "sites": [["Ni", "4i", 0.0915, 0, 0.4297], ["Ni", "4i", 0.1595, 0, 0.9632], ["Ni", "4i", 0.2956, 0, 0.6962], ["Ni", "4i", 0.4753, 0, 0.2057], ["B", "2a", 0, 0, 0], ["P", "4i", 0.3241, 0, 0.3033]], "relaxed_in": "r²SCAN", "starting_structure": "a calculated one from the Alexandria database"}, "ground_state": {"method": "r²SCAN", "program": "our DFT code", "energy_above_hull_meV_per_atom": 63, "magnetic_order": "none"}, "notes_on_the_results": {"notes": ["Within 1.5 eV of the Fermi level the density of states, per eV and atom and averaged over about 0.1 eV, is highest (2.15) at −0.80 eV. Within 1.5 eV of the Fermi level it is lowest (0.25) at +0.35 eV."]}, "run_times": {"this_property": ["Our DFT code, r²SCAN single point with density of states (11 atoms, 800 k-points, 5,054-point k-mesh for the density of states): 79 s on 16 vCPUs (AMD EPYC)."]}}